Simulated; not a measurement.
{"formula": "Cu3Fe2(SeO3)6", "space_group": "P2_1/c", "property": "electric field gradients and quadrupole couplings", "method": {"name": "r²SCAN+U (U = 3 eV on Cu and 2.5 eV on Fe)", "program": "dft", "known_error": "In our tests on 74 crystals, none a known magnet or with a U, 83 quadrupole couplings lay typically 10% from the measured ones, but small ones can be far off, and in four salts with nearly degenerate d orbitals Fe's Mössbauer splittings were mostly 1.6 to 3 times too large."}, "notes": ["The gradients are for atoms at rest. Vzz is the tensor's principal value of largest size. A coupling is the size of eQVzz/h, for the isotope's tabulated quadrupole moment Q (Stone, IAEA, INDC(NDS)-0833, 2021). A site's number counts its element's sites in the structure's order.", "The gradients are those of the magnetic state, whose order, uneven filling of the orbitals or slight distortion can give a site a gradient or an asymmetry that the structure's symmetry forbids. Where it makes a site's atoms differ, the largest is given. An NQR line leaves out the hyperfine field of that order, which would split it.", "The remaining notes are on the crystal's structure and ground state.", "In our tests on ten oxides and oxychlorides of divalent Cu, the gap in r²SCAN with a U missed measured ones by 0.4 eV on average, and was from 1.0 too narrow to 0.4 too wide.", "r²SCAN+U can choose the wrong magnetic order, or give one to a crystal that really has none.", "Where Cu is beyond divalent, the gap and the moments can be false: r²SCAN with a U gave both to LaCuO₃, whose films are paramagnetic metals (Wang et al., arXiv:2504.07369, 2025)."], "caution": "Some of these results are doubtful; see the notes after them.", "structure": {"cell": {"a": 12.476, "b": 8.238, "c": 7.652, "beta": 96.08}, "sites": [["Cu", "2a", 0, 0, 0], ["Cu", "4e", 0.1193, 0.1244, 0.367], ["Fe", "4e", 0.3244, 0.5064, 0.1318], ["Se", "4e", 0.1045, 0.6878, 0.1853], ["Se", "4e", 0.2832, 0.0978, 0.0525], ["Se", "4e", 0.4561, 0.6992, 0.8589], ["O", "4e", -0.0019, 0.7328, 0.5434], ["O", "4e", 0.0173, 0.5368, 0.2451], ["O", "4e", 0.1759, 0.0347, 0.1531], ["O", "4e", 0.1724, 0.5935, 0.0352], ["O", "4e", 0.2475, 0.0138, 0.8534], ["O", "4e", 0.2479, 0.1995, 0.5077], ["O", "4e", 0.3688, 0.734, 0.1875], ["O", "4e", 0.3885, 0.5283, 0.9092], ["O", "4e", 0.4454, 0.1143, 0.7534]], "relaxed_in": "r²SCAN+U (U = 3 eV on Cu and 2.5 eV on Fe)", "starting_structure": "a measured one from the Crystallography Open Database"}, "values": {"sites": {"Cu1": {"Vzz_1e21_V_per_m2": -17.4, "asymmetry": 0.26, "Vzz_axis": "at 86° to its shortest bond (to O)", "isotope": "63Cu", "quadrupole_coupling_size_MHz": 92.6, "highest_NQR_line_MHz": 46.8}, "Cu2": {"Vzz_1e21_V_per_m2": -16.9, "asymmetry": 0.73, "Vzz_axis": "at 82° to its shortest bond (to O)", "isotope": "63Cu", "quadrupole_coupling_size_MHz": 89.8, "highest_NQR_line_MHz": 48.7}, "Fe": {"Vzz_1e21_V_per_m2": 2.19, "asymmetry": 0.52}, "Se1": {"Vzz_1e21_V_per_m2": -36.0, "asymmetry": 0.2}, "Se2": {"Vzz_1e21_V_per_m2": -35.8, "asymmetry": 0.23}, "Se3": {"Vzz_1e21_V_per_m2": -34.2, "asymmetry": 0.03}, "O1": {"Vzz_1e21_V_per_m2": 12.1, "asymmetry": 0.9, "isotope": "17O", "quadrupole_coupling_size_MHz": 7.5, "highest_NQR_line_MHz": 2.02}, "O2": {"Vzz_1e21_V_per_m2": 12.0, "asymmetry": 0.53, "isotope": "17O", "quadrupole_coupling_size_MHz": 7.46, "highest_NQR_line_MHz": 2.13}, "O3": {"Vzz_1e21_V_per_m2": 14.0, "asymmetry": 0.47, "isotope": "17O", "quadrupole_coupling_size_MHz": 8.69, "highest_NQR_line_MHz": 2.51}, "O4": {"Vzz_1e21_V_per_m2": 13.5, "asymmetry": 0.17, "isotope": "17O", "quadrupole_coupling_size_MHz": 8.34, "highest_NQR_line_MHz": 2.49}, "O5": {"Vzz_1e21_V_per_m2": 14.3, "asymmetry": 0.2, "isotope": "17O", "quadrupole_coupling_size_MHz": 8.85, "highest_NQR_line_MHz": 2.63}, "O6": {"Vzz_1e21_V_per_m2": 12.6, "asymmetry": 0.74, "isotope": "17O", "quadrupole_coupling_size_MHz": 7.8, "highest_NQR_line_MHz": 2.16}, "O7": {"Vzz_1e21_V_per_m2": 13.7, "asymmetry": 0.22, "isotope": "17O", "quadrupole_coupling_size_MHz": 8.48, "highest_NQR_line_MHz": 2.52}, "O8": {"Vzz_1e21_V_per_m2": 13.8, "asymmetry": 0.21, "isotope": "17O", "quadrupole_coupling_size_MHz": 8.54, "highest_NQR_line_MHz": 2.54}, "O9": {"Vzz_1e21_V_per_m2": 13.2, "asymmetry": 0.27, "isotope": "17O", "quadrupole_coupling_size_MHz": 8.2, "highest_NQR_line_MHz": 2.42}}}, "ground_state": {"method": "r²SCAN+U", "program": "dft", "energy_above_hull_meV_per_atom": 0, "magnetic_order": "antiferromagnetic"}, "notes_on_the_results": {"notes": ["By Löwdin's projections, Cu1's d orbitals hold 9.24 electrons, and dxy + dx²−y² − (dxz + dyz)/2 − dz² is −0.67, with z along the axis of Vzz; Cu2's d orbitals hold 9.26 electrons, and dxy + dx²−y² − (dxz + dyz)/2 − dz² is −0.63, with z along the axis of Vzz. These counts move charge from anions to cations, so they compare only between sites with like neighbours, and to about 0.03 electron. A positive imbalance makes Vzz more positive, but uneven p orbitals, which aren't counted, often outweigh it.", "Where the asymmetry is near 1, Vzz's sign and axis say little.", "The remaining notes are on the crystal's structure and ground state.", "The electrons with a U may settle in several states, and this is the lowest that a search found in this cell."]}, "run_times": {"this_property": ["r²SCAN+U single point with electric field gradients (58 atoms, 60 k-points, spin-polarised): 10 min on 16 vCPUs (AMD EPYC).", "r²SCAN+U single point (58 atoms, 60 k-points, spin-polarised): 10 min on 16 vCPUs (AMD EPYC).", "Together these used 5.5 vCPU-hours."]}}